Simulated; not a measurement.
{"formula": "Pd5Pt4Au", "space_group": "P4/mmm", "property": "optical response and colour of a metal", "method": {"name": "r²SCAN", "program": "dft", "known_error": "In our tests on 21 metals, its reflectance near 633 nm missed the measured one by 4 percentage points in the median, but by 19 to 28 in copper, TiN and AuAl₂, and in an earlier test by 38 in VN."}, "notes": ["The spectrum is that of independent particles, without local fields or spin–orbit coupling. The free electrons' damping isn't calculated, but taken as 0.1 eV. The transitions between bands are smeared by 0.1 eV, and their lifetimes, which would smooth peaks and dips, are left out.", "A reflectance is a flat surface's at normal incidence, and the colour is that of its mirror reflection in daylight. They and ε are means over polarisations. The film is free-standing and has that mean ε, and the sunlight is AM1.5G. The sphere is far smaller than the wavelength, and a value for a range is a mean over photon energy.", "These are the figures of the magnetic order that is given, and can change much with that order. The plasma energy and colour can be far off if the moments are false.", "The lowest plasmon is taken as the first energy at which ε₁ rises through zero with an ε₂ under 2, or under 5 if that zero is sharp."], "caution": "The crystal's structure or ground state is in some doubt; see the notes after the results.", "values": {"unscreened_plasma_energy_of_free_electrons_eV": 6.12, "least_unscreened_plasma_energy_over_polarisations_eV": 5.21, "polarisation_of_plasmon_and_onset": "across c", "lowest_plasmon_eV": null, "interband_onset_eV": null, "reflectance_percent": {"450 nm": 67, "550 nm": 72, "633 nm": 76, "650 nm": 76}, "permittivity_at_633_nm": {"ε1": -20, "ε2": 20}, "interband_ε2": {"0.5 eV": 118, "0.75 eV": 65, "1 eV": 46, "1.25 eV": 37, "1.5 eV": 30, "2 eV": 18, "3 eV": 11, "5 eV": 4.3}, "plasmonic_quality_−ε1/ε2_at_633_nm": 1.0, "colour_CIELAB": {"L*": 88, "a*": 1, "b*": 4, "C*": 4}, "sunlight_absorbed_by_an_opaque_piece_percent": 23, "daylight_through_a_10_nm_film_percent": 21, "width_of_hyperbolic_range_eV": 0.0, "absorption_of_a_small_sphere_in_water_um2_per_um3": {"400 to 700 nm": 13, "700 to 1350 nm": 2.4}, "mean_interband_ε2_from_800_to_2500_nm": 53}, "structure": {"cell": {"a": 2.782, "c": 19.759}, "sites": [["Pd", "1a", 0, 0, 0], ["Pd", "2g", 0, 0, 0.1977], ["Pd", "2g", 0, 0, 0.3953], ["Pt", "2h", 0.5, 0.5, 0.0991], ["Pt", "2h", 0.5, 0.5, 0.2962], ["Au", "1d", 0.5, 0.5, 0.5]], "relaxed_in": "r²SCAN", "starting_structure": "a calculated one from the Alexandria database"}, "ground_state": {"method": "r²SCAN", "program": "dft", "energy_above_hull_meV_per_atom": 15, "magnetic_order": "ferromagnetic", "kind_of_order_is_decided_in_this_method": false}, "notes_on_the_results": {"notes": ["The free electrons' plasma energy is 6.12 eV (6.5 across c and 5.2 along c). The plasmon is given for light polarised across c, where the crystal conducts best. That polarisation's ε₁ first rises through zero at 7.53 eV, but with an ε₂ of 2.9 that is too damped to count as a plasmon. With such a loss a zero counts only if its width is under a fifth of its energy, and this one's width is 6.79 eV. That polarisation has no plasmon up to 24 eV.", "For light polarised across c, the ε₂ of the transitions between bands is already over 1 at 0.3 eV, the lowest energy that is looked at, so no onset is given.", "The absorption of a small sphere of it in water has no strong, clear peak between 0.5 and 5 eV, but rises to 118 μm² per μm³ by 5 eV. The sphere's plasmon needs ε₁ near −3.5 and a small ε₂.", "From 7.20 eV to 7.53 eV, ε₁ is negative for one polarisation and positive for another. But to count as hyperbolic it has to be larger in size than ε₂ in both, and no such range is 0.05 eV wide. Within that stretch it comes nearest at 7.36 eV, where ε is −0.14 + 3.0i across c and 0.13 + 2.9i along c.", "The remaining notes are on the crystal's structure and ground state.", "The magnetic order is undecided, since the lowest states are too close to rank with confidence. DFT often gives a metal weak moments that the real one lacks, so this one's may not be real.", "The moments vanish in a run with spin–orbit coupling, so the magnetic order that is given may exist only without it."]}, "run_times": {"this_property": ["r²SCAN single point with independent-particle optics (10 atoms, 676 k-points, 338-point k-mesh for the optics, 188 bands, k·p interpolation between the k-points, spin-polarised): 1.8 min on 16 vCPUs (AMD EPYC)."]}}